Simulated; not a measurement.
{"formula": "Y2(CN2)3", "space_group": "C2/m", "property": "band gap under pressure", "method": {"name": "r²SCAN, from cells of slightly less and more volume with the shape and atoms relaxed, at 0 K", "program": "dft", "known_error": "In our tests of r²SCAN on nine mostly stiff crystals without moments, the gap's dE/d ln V was on average 1.0 eV from the measured one and its dE/dP 7 meV per GPa, though a soft crystal's error per GPa can be many times that."}, "notes": ["The remaining notes are on the crystal's structure and ground state.", "The gap in r²SCAN is typically 20 to 30% too narrow, by our tests."], "caution": "Some of these results are doubtful; see the notes after them.", "values": {"gap_slope_with_pressure_meV_per_GPa": -3.4, "gap_slope_with_log_volume_eV": 0.33, "least_direct_gap_slope_with_log_volume_eV": -0.49, "hydrostatic_bulk_modulus_GPa": 96.4}, "structure": {"cell": {"a": 14.299, "b": 3.779, "c": 5.219, "beta": 95.94}, "sites": [["Y", "4i", 0.1342, 0, 0.5704], ["C", "2a", 0, 0, 0], ["C", "4i", 0.3284, 0, 0.9057], ["N", "4i", 0.0119, 0, 0.2354], ["N", "4i", 0.31, 0, 0.6682], ["N", "4i", 0.3434, 0, 0.1376]], "relaxed_in": "r²SCAN", "starting_structure": "a calculated one from the Materials Cloud three-dimensional crystals database, as copied in the data set Massive Atomic Diversity"}, "ground_state": {"method": "r²SCAN", "program": "dft", "energy_above_hull_meV_per_atom": 0, "band_gap_eV": 2.78, "magnetic_order": "none"}, "notes_on_the_results": {"notes": ["With 2% less and more volume (steps of 0.02 in ln V), and the shape and atoms relaxed, the pressure changes by +2.01 and −1.85 GPa, which is a bulk modulus of 96.4 GPa. Each 1% of volume changes a by 0.43%, b by 0.49% and c by 0.11%, and the angles too.", "The r²SCAN gap changes by −7 meV when squeezed and by +6 meV when stretched, so dE/d ln V is 0.33 eV and dE/dP is −3.4 meV per GPa.", "The least direct gap changes by +10 meV when squeezed and by −10 meV when stretched, so its dE/d ln V is −0.49 eV and its dE/dP is 5.1 meV per GPa.", "A slope of under 1 eV in the volume is within the method's error, so even its sign is unsure."]}, "run_times": {"this_property": ["r²SCAN relaxation in a fixed cell, 7 runs (11 atoms, 288 k-points): from 11 s (4 steps) to 35 s (6 steps) on 16 vCPUs (AMD EPYC), summing to 2.2 min.", "r²SCAN single point with band energies, 3 runs (11 atoms, 72 k-points, bands at 64 k-points): 4 s each on 4 vCPUs (AMD EPYC), summing to 12 s.", "Together these used 35 vCPU-minutes."]}}